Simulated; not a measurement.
{"formula": "Y3FeO6", "space_group": "Cmc2_1", "property": "relaxed structure and formation energy", "method": {"name": "r²SCAN+U (U = 2.5 eV on Fe)", "program": "dft", "known_error": "On oxides and halides with a U in our tests, it missed measured formation enthalpies by 0.03 eV per atom and volumes by 1% on average. Its competing phases and elements may have used one too. Put on one zero, their energies agreed within 0.13 meV per atom in nine of ten, but about one magnetic run in fifty ended in another state."}, "notes": ["A learned potential took the relaxation's first steps, and DFT finished it. No distortion of lower symmetry was looked for, except any that an order of spins or orbitals brings, so the crystal may be unstable against one.", "The hull is built from a list of measured and predicted phases of these elements, in the same method. Most of those were relaxed by a learned potential and then loosely by DFT, which in a few left the potential's cell as it was.", "The energies of the metals with a U, and of O₂, F₂ and Cl₂, each have a shift that is fitted to measured formation enthalpies.", "A label such as Y1 counts that element's sites, in the structure's order.", "The formation energy is relative to hcp Y (ferromagnetic in r²SCAN, unlike the real metal; the moments lower that metal by about 40 meV per Y atom), Fe's fitted energy and O₂'s fitted energy.", "Our list of phases has no other structure of this formula, so none was compared.", "In our tests on oxides, the gap in r²SCAN with a U missed measured ones by 0.5 eV on average, and was about as often too wide as too narrow.", "r²SCAN+U can choose the wrong magnetic order, or give one to a crystal that really has none."], "structure": {"cell": {"a": 8.841, "b": 11.089, "c": 5.436}, "sites": [["Y", "4a", 0, 0.1024, 0], ["Y", "8b", 0.1932, 0.3946, 0.0464], ["Fe", "4a", 0, 0.3077, 0.5762], ["O", "4a", 0, 0.2839, 0.233], ["O", "4a", 0, 0.4611, 0.733], ["O", "8b", 0.1582, 0.236, 0.758], ["O", "8b", 0.1607, 0.0166, 0.2734]], "relaxed_in": "r²SCAN+U (U = 2.5 eV on Fe)", "before_relaxation": {"source": "a calculated one from the Alexandria database", "space_group": "Cmc2_1", "cell": {"a": 8.931, "b": 11.199, "c": 5.489}, "sites": [["Y", "4a", 0, 0.1021, 0], ["Y", "8b", 0.1933, 0.3945, 0.0467], ["Fe", "4a", 0, 0.3075, 0.5769], ["O", "4a", 0, 0.2844, 0.2329], ["O", "4a", 0, 0.4612, 0.7326], ["O", "8b", 0.1584, 0.2358, 0.7583], ["O", "8b", 0.1606, 0.0164, 0.2738]]}}, "values": {"formation_energy_eV_per_atom": -3.399, "energy_above_hull_meV_per_atom": 16, "band_gap_eV": 3.18, "gap_is_direct": false, "least_direct_gap_eV": 3.41, "density_g_per_cm3": 5.22, "volume_Å3_per_atom": 13.32, "magnetic_order": "ferromagnetic", "kind_of_order_is_decided_in_this_method": true, "net_moment_μB_per_formula_unit": 5.0, "dimensions_of_bonding": 3, "is_polar": true, "nearest_neighbours_Å": {"Fe–O": 1.88, "Y–O": 2.2}, "neighbours": {"Y1 and Y2": "7 O at 2.20 to 2.55 Å", "Fe": "4 O (1 at 1.88, 2 at 1.89 and 1 at 1.90 Å) [FeO₄, with angles of 96, 98, 117 and 125°]", "O1 and O3": "1 Fe at 1.88 to 1.89 Å and 3 Y at 2.27 to 2.43 Å", "O2": "1 Fe at 1.90 Å and 4 Y (2 at 2.52 and 2 at 2.55 Å)", "O4": "4 Y at 2.20 to 2.30 Å"}, "shortest_distances_of_other_pairs_Å": {"Y–Fe": 3.22, "Y–Y": 3.42}, "lowest_mixture_of_other_formulas": [{"formula": "Y2O3", "space_group": "Ia-3", "share_of_atoms": 0.5, "formation_energy_eV_per_atom": -3.96, "structure_is_from": "the Materials Project"}, {"formula": "YFeO3", "space_group": "Pnma", "share_of_atoms": 0.5, "formation_energy_eV_per_atom": -2.871, "structure_is_from": "the Materials Project"}], "energy_above_that_mixture_meV_per_atom": 16}, "notes_on_the_results": {"notes": ["Through its 7 O, Y1 shares edges with 8 Y and 1 Fe, and corners with 2 Y and 1 Fe. Through its 7 O, Y2 shares a face with 1 Y, edges with 5 Y and 1 Fe, and corners with 5 Y and 3 Fe. Through its 4 O, Fe shares edges with 3 Y, and corners with 7 Y.", "The relaxed crystal is itself among the listed phases, one built by analogy with a form of Gd₃FeO₆.", "Occupations of the d shells' natural orbitals, out of 1 for each spin, with U = 2.5 eV on Fe: Fe, majority 1.00 × 2, 0.99 × 3 and minority 0.24 × 2, 0.20, 0.12 × 2.", "The band gap runs from the top of the valence bands at the zone-boundary point k = (0, 1, 0) in the majority spin to the bottom of the conduction bands at a point near k = (0.48, 0.52, 0.39) in the other. The least direct gap within one spin lies at a point near k = (0.16, 1, 0). Here k is in the reciprocal axes of the conventional cell."]}, "run_times": {"relaxation_and_ground_state": ["The learned potential PET-OMat, first guess at the structure, which DFT may not use (20 atoms): 8 s on 4 vCPUs (Intel Xeon).", "r²SCAN+U single point, 9 runs: from 11 s (20 atoms, 24 k-points, light settings) to 40 s (40 atoms, 12 k-points, spin-polarised, light settings) on 4 vCPUs (AMD EPYC), summing to 3.6 min.", "r²SCAN+U single point, 10 runs (spin-polarised): from 18 s (40 atoms, 16 k-points, light settings) to 2.9 min (80 atoms, 48 k-points) on 16 vCPUs (AMD EPYC), summing to 7.2 min.", "r²SCAN+U relaxation (20 atoms, 48 k-points, spin-polarised, 5 steps): 19 s on 16 vCPUs (AMD EPYC).", "r²SCAN+U single point with band energies, 3 runs (20 atoms, 192 k-points, spin-polarised): from 29 s (bands at 15 k-points) to 41 s (bands at 68 k-points) on 16 vCPUs (AMD EPYC), summing to 1.7 min.", "Together these used 2.7 vCPU-hours."]}}